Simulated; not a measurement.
{"formula": "Mg2ZrPd", "space_group": "Cmcm", "property": "electric field gradients and quadrupole couplings", "method": {"name": "r²SCAN", "program": "our DFT code", "known_error": "In our tests on 74 crystals, 83 quadrupole couplings of various elements lay typically 10% from the measured ones, and within 25% four times in five, though small ones can be far off."}, "notes": ["The gradients are for atoms at rest. Vzz is the tensor's principal value of largest size. A coupling is the size of eQVzz/h, for the isotope's tabulated quadrupole moment Q (Stone, IAEA, INDC(NDS)-0833, 2021).", "The gradient at Pd is what is left of large parts that cancel. In our repeats of gradients over 0.3 × 10²¹ V/m² that passed our other checks, our DFT code's and VASP's sizes differed by over a quarter at 3 of 36 sites of Pd and 12 of 55 of Pt."], "caution": "Some of these results are doubtful; see the notes after them.", "structure": {"cell": {"a": 3.656, "b": 10.078, "c": 8.612}, "sites": [["Mg", "8f", 0, 0.1402, 0.0489], ["Zr", "4c", 0, 0.4431, 0.25], ["Pd", "4c", 0, 0.7431, 0.25]], "relaxed_in": "r²SCAN", "starting_structure": "a calculated one from the Alexandria database"}, "values": {"sites": {"Mg": {"Vzz_1e21_V_per_m2": -1.02, "asymmetry": 0.19, "Vzz_axis": "at 46° to its shortest bond (to Pd)", "isotope": "25Mg", "quadrupole_coupling_size_MHz": 4.89, "highest_NQR_line_MHz": 1.46}, "Zr": {"Vzz_1e21_V_per_m2": 7.57, "asymmetry": 0.73, "isotope": "91Zr", "quadrupole_coupling_size_MHz": 32.2, "highest_NQR_line_MHz": 8.92}, "Pd": {"Vzz_1e21_V_per_m2": -6.71, "asymmetry": 0.83, "isotope": "105Pd", "quadrupole_coupling_size_MHz": 107, "highest_NQR_line_MHz": 29.1}}}, "ground_state": {"method": "r²SCAN", "program": "our DFT code", "energy_above_hull_meV_per_atom": 79, "magnetic_order": "none"}, "notes_on_the_results": {"notes": ["At Zr and Pd, a coarser mesh of k-points may change the gradient by up to a quarter, or by 0.04 × 10²¹ V/m² where it is small.", "Where the asymmetry is near 1, Vzz's sign and axis say little."]}, "run_times": {"this_property": ["Our DFT code, r²SCAN single point with electric field gradients, 2 runs (8 atoms): 7 s (1,176 k-points) and 23 s (2,520 k-points) on 16 vCPUs (Intel Xeon)."]}}